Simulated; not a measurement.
{"formula": "Cu6AuZn", "space_group": "P-6m2", "property": "optical response and colour of a metal", "method": {"name": "r²SCAN", "program": "dft", "known_error": "In our tests on 21 metals, its reflectance near 633 nm missed the measured one by 4 percentage points in the median, but by 19 to 28 in copper, TiN and AuAl₂, and in an earlier test by 38 in VN."}, "notes": ["The spectrum is that of independent particles, without local fields or spin–orbit coupling. The free electrons' damping isn't calculated, but taken as 0.1 eV. The transitions between bands are smeared by 0.1 eV, and their lifetimes, which would smooth peaks and dips, are left out.", "A reflectance is a flat surface's at normal incidence, and the colour is that of its mirror reflection in daylight. They and ε are means over polarisations. The film is free-standing and has that mean ε, and the sunlight is AM1.5G. The sphere is far smaller than the wavelength, and a value for a range is a mean over photon energy.", "r²SCAN puts the filled d bands of Cu too high, so any transitions from them begin too low, in a true metal by some tenths of an eV.", "The lowest plasmon is taken as the first energy at which ε₁ rises through zero with an ε₂ under 2, or under 5 if that zero is sharp."], "values": {"unscreened_plasma_energy_of_free_electrons_eV": 7.7, "least_unscreened_plasma_energy_over_polarisations_eV": 7.52, "polarisation_of_plasmon_and_onset": "none, as they are those of the mean ε", "lowest_plasmon_eV": null, "interband_onset_eV": null, "reflectance_percent": {"450 nm": 63, "550 nm": 71, "633 nm": 76, "650 nm": 77}, "permittivity_at_633_nm": {"ε1": -15, "ε2": 12}, "interband_ε2": {"0.5 eV": 68, "0.75 eV": 19, "1 eV": 11, "1.25 eV": 12, "1.5 eV": 20, "2 eV": 11, "3 eV": 6.6, "5 eV": 5.1}, "plasmonic_quality_−ε1/ε2_at_633_nm": 1.3, "colour_CIELAB": {"L*": 88, "a*": 0, "b*": 7, "C*": 7}, "sunlight_absorbed_by_an_opaque_piece_percent": 22, "daylight_through_a_10_nm_film_percent": 32, "width_of_hyperbolic_range_eV": 0.0, "absorption_of_a_small_sphere_in_water_um2_per_um3": {"400 to 700 nm": 23, "700 to 1350 nm": 2.5}, "mean_interband_ε2_from_800_to_2500_nm": 20}, "structure": {"cell": {"a": 5.216, "c": 4.253}, "sites": [["Cu", "3j", 0.501, 0.499, 0], ["Cu", "3k", 0.8271, 0.1729, 0.5], ["Au", "1a", 0, 0, 0], ["Zn", "1d", "1/3", "2/3", 0.5]], "relaxed_in": "r²SCAN", "starting_structure": "a calculated one from the Alexandria database"}, "ground_state": {"method": "r²SCAN", "program": "dft", "energy_above_hull_meV_per_atom": 21, "magnetic_order": "none"}, "notes_on_the_results": {"notes": ["The free electrons' plasma energy is 7.70 eV (7.5 across c and 8.0 along c). The mean ε₁ first rises through zero at 10.00 eV, but with an ε₂ of 2.4 that is too damped to count as a plasmon. With such a loss a zero counts only if its width is under a fifth of its energy, and this one's width is more than that energy. The mean ε has no plasmon up to 22 eV.", "Up to 8 eV, the mean ε₂ of the transitions between bands has a local peak of 21 at 1.5 eV. It is already over 1 at 0.3 eV, the lowest energy that is looked at, so no onset is given.", "The absorption of a small sphere of it in water has no strong, clear peak between 0.5 and 5 eV, but rises to 91 μm² per μm³ by 5 eV. The sphere's plasmon needs ε₁ near −3.5 and a small ε₂."]}, "run_times": {"this_property": ["r²SCAN single point with independent-particle optics (8 atoms, 810 k-points, 107 bands, k·p interpolation between the k-points): 85 s on 4 vCPUs (AMD EPYC)."]}}